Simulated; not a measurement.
{"material": "amorphous Sn₀.₈B₀.₂O₁.₃₈N₀.₃₅ on GaN", "family": "amorphous insulators on GaN and silicon carbide", "design": {"channel": "GaN", "host": "Sn", "guest": "B", "share": 0.2, "nitrogen": 0.2}, "what": "one cell of amorphous Sn₀.₈B₀.₂O₁.₃₈N₀.₃₅", "formula": "Sn32B8N14O55", "method": "Quenched from the melt with the learned potential PET-MAD, which also gave the vibrations, and relaxed with its cell in r²SCAN (our DFT code). The gap with vibrations is from one snapshot, so its difference from the gap at rest is noisy. A gap is at Γ. It passes over one filled level for every 20 anions, and up to as many empty ones that are spread over fewer than ten atoms. The optical permittivity is from r²SCAN in VASP.", "check_against_measurements": {"summary": "Barriers for holes were compared with 18 photoemission values from three groups, mostly of simple oxides on GaN. A change of insulator within one group's values was 0.63 eV off, against 1.03 eV for predicting no change, but among the metal oxides alone it was hardly better than predicting no change. Barriers for electrons failed the same check (1.6 eV off, no better than no change), and oxynitrides, the interface's own dipole and the other properties are unchecked.", "properties": {"barrier for holes": {"bar": "missed, with an error in a change of 0.63 eV, where 0.5 was allowed and predicting no change gives 1.03", "least_change_taken_as_resolved": "0.65 eV"}}, "failed": {"barrier for electrons": "an error in a change of 1.63 eV, against a bar of 0.50 and 1.60 for predicting no change"}}, "caveats": ["By our own rule, a cell is partly crystallised if its cations' strongest Bragg peak is over half a perfect crystal's. Glassy ones have 0.15 to 0.4 of it, and some lie between.", "The hybrid's gaps of these glasses can miss those of real films by about 2 eV either way. Silica's is 9.9 eV against a measured 8.9 (Afanas'ev and Stesmans, 2000), and MgO's barriers on GaN are 2.3 eV for holes and 0.1 for electrons, against a measured 1.2 and 2.8 (Supardan and colleagues, 2019)."], "caution": "Some of these results are doubtful; see the notes after them.", "quench_ps": 14.7, "partly_crystallised": false, "density_g_cm3": 5.325, "optical_permittivity_zz": 4.159, "gap_ev": {"r2scan": 1.365, "hse06": 2.254, "dielectric_dependent_pbe0": 2.901, "dielectric_dependent_pbe0_with_vibrations": 2.733}, "cations": {"B": {"anions_around": 3.25, "median_bond_angstrom": 1.398}, "Sn": {"anions_around": 5.25, "median_bond_angstrom": 2.07}}, "largest_force_left_ev_angstrom": 0.034, "structure_from_learned_potential": {"lattice_angstrom": [[11.647, 0.0, 0.0], [0.0, 11.647, 0.0], [0.0, 0.0, 11.647]], "sites_fractional": [["B", 0.1881, 0.9452, 0.2566], ["N", 0.9505, 0.6987, 0.3182], ["N", 0.2496, 0.3641, 0.6498], ["Sn", 0.8385, 0.3041, 0.4017], ["O", 0.8263, 0.8379, 0.8787], ["N", 0.4699, 0.4475, 0.7842], ["O", 0.7935, 0.3203, 0.7296], ["O", 0.547, 0.9185, 0.8898], ["O", 0.8046, 0.4827, 0.4394], ["O", 0.4235, 0.1407, 0.9507], ["Sn", 0.9744, 0.0444, 0.5393], ["O", 0.9947, 0.3797, 0.3815], ["O", 0.7712, 0.9712, 0.2621], ["N", 0.0781, 0.3805, 0.8998], ["O", 0.6745, 0.5687, 0.7725], ["B", 0.1879, 0.9145, 0.6387], ["Sn", 0.3489, 0.7492, 0.6623], ["O", 0.1859, 0.1375, 0.0264], ["B", 0.9951, 0.6383, 0.6657], ["Sn", 0.4777, 0.3227, 0.9678], ["O", 0.026, 0.0057, 0.9108], ["B", 0.8135, 0.9725, 0.1486], ["Sn", 0.0695, 0.2075, 0.2976], ["Sn", 0.397, 0.4529, 0.6173], ["Sn", 0.2294, 0.3365, 0.8177], ["O", 0.5866, 0.2209, 0.6789], ["O", 0.9911, 0.6405, 0.548], ["O", 0.3405, 0.4831, 0.2341], ["Sn", 0.2232, 0.199, 0.5735], ["Sn", 0.3199, 0.5838, 0.3863], ["O", 0.2451, 0.0066, 0.5712], ["O", 0.9227, 0.9345, 0.1386], ["O", 0.6803, 0.0448, 0.8044], ["Sn", 0.8298, 0.8231, 0.3442], ["Sn", 0.1205, 0.3019, 0.0518], ["O", 0.7696, 0.3148, 0.25], ["Sn", 0.6352, 0.3844, 0.7434], ["O", 0.0991, 0.7591, 0.881], ["N", 0.9506, 0.8975, 0.4519], ["N", 0.9902, 0.2122, 0.1356], ["Sn", 0.3946, 0.8217, 0.223], ["B", 0.6978, 0.5395, 0.4295], ["O", 0.6778, 0.6316, 0.4977], ["O", 0.6198, 0.5077, 0.348], ["B", 0.5761, 0.9982, 0.8075], ["Sn", 0.3405, 0.0367, 0.8192], ["Sn", 0.6505, 0.8694, 0.0162], ["Sn", 0.7473, 0.1596, 0.6956], ["O", 0.0666, 0.5665, 0.722], ["Sn", 0.5206, 0.5998, 0.8706], ["N", 0.3032, 0.362, 0.9843], ["O", 0.7166, 0.5497, 0.1149], ["Sn", 0.3352, 0.0722, 0.082], ["Sn", 0.7929, 0.6724, 0.848], ["Sn", 0.0291, 0.0517, 0.0727], ["O", 0.0683, 0.939, 0.6707], ["Sn", 0.0787, 0.7774, 0.436], ["O", 0.5841, 0.1296, 0.2146], ["O", 0.351, 0.7112, 0.0841], ["O", 0.9002, 0.5837, 0.9427], ["O", 0.6313, 0.3214, 0.9083], ["O", 0.4868, 0.51, 0.0188], ["N", 0.4417, 0.6909, 0.3226], ["O", 0.9326, 0.156, 0.3941], ["O", 0.4842, 0.0256, 0.7315], ["N", 0.3723, 0.6896, 0.8266], ["O", 0.151, 0.6144, 0.3919], ["N", 0.28, 0.941, 0.1757], ["O", 0.5839, 0.0656, 0.4676], ["O", 0.8499, 0.0375, 0.6512], ["O", 0.2461, 0.1656, 0.7663], ["Sn", 0.2634, 0.7685, 0.9396], ["N", 0.4787, 0.8398, 0.5874], ["O", 0.2628, 0.8935, 0.74], ["Sn", 0.5395, 0.7289, 0.4656], ["Sn", 0.6549, 0.4249, 0.2047], ["O", 0.3383, 0.4236, 0.4438], ["O", 0.4985, 0.2796, 0.3377], ["O", 0.3079, 0.9384, 0.9546], ["O", 0.0569, 0.1767, 0.5989], ["O", 0.186, 0.6025, 0.9994], ["O", 0.3866, 0.1977, 0.1923], ["O", 0.1919, 0.8565, 0.3335], ["O", 0.5395, 0.3184, 0.1395], ["O", 0.744, 0.0022, 0.0607], ["O", 0.1933, 0.8011, 0.5764], ["O", 0.9234, 0.7152, 0.7241], ["Sn", 0.3242, 0.5283, 0.0717], ["Sn", 0.9836, 0.875, 0.8142], ["O", 0.734, 0.2348, 0.511], ["N", 0.3927, 0.6169, 0.5532], ["O", 0.1043, 0.0278, 0.2418], ["N", 0.2121, 0.2035, 0.3962], ["Sn", 0.428, 0.9954, 0.5271], ["O", 0.5548, 0.4031, 0.5614], ["Sn", 0.5579, 0.2374, 0.5044], ["Sn", 0.974, 0.5473, 0.3996], ["Sn", 0.0564, 0.5586, 0.8926], ["B", 0.5098, 0.2201, 0.2245], ["N", 0.6495, 0.6941, 0.9675], ["O", 0.3981, 0.167, 0.5425], ["O", 0.1708, 0.3409, 0.2113], ["O", 0.7297, 0.756, 0.1451], ["B", 0.699, 0.6606, 0.0847], ["O", 0.4377, 0.9413, 0.3573], ["O", 0.6602, 0.838, 0.3885], ["Sn", 0.3168, 0.3152, 0.3112], ["Sn", 0.5984, 0.9886, 0.3055], ["O", 0.536, 0.8988, 0.1524]]}, "structure_after_r2scan": {"lattice_angstrom": [[11.664, 0.009, -0.512], [0.009, 11.534, -0.045], [-0.512, -0.045, 11.522]], "sites_fractional": [["B", 0.178, 0.9421, 0.2518], ["N", 0.9445, 0.6956, 0.304], ["N", 0.2521, 0.3612, 0.6552], ["Sn", 0.8286, 0.3042, 0.3948], ["O", 0.8391, 0.8445, 0.8671], ["N", 0.485, 0.4373, 0.7996], ["O", 0.8069, 0.3051, 0.7605], ["O", 0.5342, 0.9308, 0.879], ["O", 0.8072, 0.4826, 0.4381], ["O", 0.4252, 0.1358, 0.9623], ["Sn", 0.9756, 0.0424, 0.5318], ["O", 0.9888, 0.375, 0.3768], ["O", 0.7608, 0.9773, 0.2624], ["N", 0.0756, 0.3756, 0.8908], ["O", 0.6808, 0.5644, 0.7869], ["B", 0.1973, 0.9117, 0.634], ["Sn", 0.3615, 0.7468, 0.6624], ["O", 0.1726, 0.1435, 0.0291], ["B", 0.9882, 0.636, 0.6553], ["Sn", 0.4841, 0.311, 0.9674], ["O", 0.0215, 0.0072, 0.9057], ["B", 0.7943, 0.9851, 0.1483], ["Sn", 0.0548, 0.2124, 0.2947], ["Sn", 0.4004, 0.4465, 0.6272], ["Sn", 0.2264, 0.3268, 0.8212], ["O", 0.6018, 0.2185, 0.6878], ["O", 0.9905, 0.6421, 0.5373], ["O", 0.3352, 0.4799, 0.2357], ["Sn", 0.2269, 0.1973, 0.5709], ["Sn", 0.3182, 0.5802, 0.3897], ["O", 0.2523, 0.0053, 0.5695], ["O", 0.9003, 0.9426, 0.1345], ["O", 0.6874, 0.0216, 0.785], ["Sn", 0.8217, 0.8182, 0.3286], ["Sn", 0.0912, 0.2991, 0.0471], ["O", 0.7648, 0.3288, 0.2365], ["Sn", 0.6507, 0.3764, 0.767], ["O", 0.1029, 0.763, 0.8686], ["N", 0.9487, 0.894, 0.4431], ["N", 0.9691, 0.2085, 0.1253], ["Sn", 0.3833, 0.8234, 0.2283], ["B", 0.6999, 0.541, 0.4235], ["O", 0.6812, 0.6253, 0.503], ["O", 0.6222, 0.5187, 0.331], ["B", 0.578, 0.9971, 0.7919], ["Sn", 0.3561, 0.0297, 0.8242], ["Sn", 0.6209, 0.8762, 0.0261], ["Sn", 0.7604, 0.1494, 0.6978], ["O", 0.0579, 0.5583, 0.7143], ["Sn", 0.532, 0.5945, 0.8837], ["N", 0.3188, 0.3655, 0.9792], ["O", 0.7428, 0.5626, 0.1188], ["Sn", 0.3221, 0.0717, 0.0836], ["Sn", 0.7993, 0.6816, 0.8479], ["Sn", 0.0136, 0.0466, 0.0686], ["O", 0.0804, 0.939, 0.6626], ["Sn", 0.0773, 0.7749, 0.4276], ["O", 0.586, 0.1376, 0.2347], ["O", 0.359, 0.7096, 0.084], ["O", 0.9103, 0.5869, 0.9431], ["O", 0.6451, 0.3211, 0.9383], ["O", 0.5107, 0.5171, 0.0451], ["N", 0.4321, 0.6935, 0.3319], ["O", 0.9205, 0.1548, 0.3847], ["O", 0.4827, 0.0393, 0.7198], ["N", 0.3858, 0.6889, 0.8311], ["O", 0.1492, 0.6102, 0.3889], ["N", 0.2632, 0.9378, 0.1705], ["O", 0.5913, 0.0657, 0.4852], ["O", 0.8713, 0.0312, 0.6595], ["O", 0.2531, 0.1578, 0.7685], ["Sn", 0.2682, 0.7643, 0.9321], ["N", 0.4883, 0.8399, 0.5935], ["O", 0.277, 0.8888, 0.739], ["Sn", 0.546, 0.7285, 0.4724], ["Sn", 0.6483, 0.4411, 0.1806], ["O", 0.3303, 0.4183, 0.4486], ["O", 0.4934, 0.2864, 0.3459], ["O", 0.3116, 0.9364, 0.9572], ["O", 0.0607, 0.1781, 0.5903], ["O", 0.1983, 0.5974, 0.9848], ["O", 0.3817, 0.1935, 0.1989], ["O", 0.187, 0.8537, 0.3299], ["O", 0.5287, 0.3181, 0.1467], ["O", 0.7167, 0.0127, 0.0581], ["O", 0.2002, 0.7984, 0.5711], ["O", 0.9176, 0.712, 0.7112], ["Sn", 0.3383, 0.5241, 0.0717], ["Sn", 0.984, 0.8808, 0.7935], ["O", 0.7397, 0.2404, 0.5162], ["N", 0.3995, 0.6105, 0.5605], ["O", 0.0927, 0.0247, 0.2371], ["N", 0.2058, 0.2005, 0.3917], ["Sn", 0.4328, 0.9986, 0.5334], ["O", 0.5572, 0.4041, 0.5758], ["Sn", 0.5607, 0.2416, 0.5108], ["Sn", 0.9712, 0.5444, 0.3882], ["Sn", 0.057, 0.5553, 0.8844], ["B", 0.5065, 0.226, 0.2343], ["N", 0.6586, 0.7077, 0.9724], ["O", 0.4007, 0.1728, 0.5374], ["O", 0.1567, 0.3429, 0.2061], ["O", 0.725, 0.768, 0.1627], ["B", 0.7121, 0.6721, 0.0916], ["O", 0.4358, 0.9487, 0.3598], ["O", 0.6605, 0.8372, 0.3912], ["Sn", 0.3091, 0.311, 0.3107], ["Sn", 0.5967, 0.9926, 0.3194], ["O", 0.518, 0.9061, 0.1561]]}, "notes_on_the_results": {"known_limit": "Against 12 measured cases on GaN and SiC, ten of this method's conduction edges were within about 0.8 eV, as often high as low. MgO's was about 3 eV too low, and that of an oxide of Al and Ti 1.5 eV too high. So a change in the barrier for electrons between insulators was no better than predicting none. "}, "run_times": ["r²SCAN and HSE06 on the channel's crystal in our DFT code (4 atoms): 11 s on 16 vCPUs (Intel Xeon).", "melt, quench and vibrations of the glass with PET-MAD, 6 runs (109 atoms): 1,621 to 2,051 s each on 4 vCPUs (Intel Xeon).", "r²SCAN relaxation of the glass in our DFT code, 6 runs (109 atoms): 328 to 994 s each on 16 vCPUs (AMD EPYC).", "levels of the glass in our DFT code, once with HSE06 and twice with dielectric-dependent PBE0, 5 runs (109 atoms): 245 to 490 s each on 16 vCPUs (AMD EPYC, Intel Xeon).", "melt and quench of the insulator on the channel with PET-MAD, 10 runs (299 atoms): 1,673 to 3,297 s each on 16 vCPUs (AMD EPYC).", "r²SCAN relaxation of the stack in our DFT code, 10 runs (389 atoms): 544 to 1,354 s each on 16 vCPUs (AMD EPYC)."]}